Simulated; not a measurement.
{"formula": "Ba3Sr3Mo2N8", "space_group": "P2_12_12_1", "property": "spin–orbit splittings at the band edges", "method": {"name": "r²SCAN with spin–orbit coupling", "program": "dft", "known_error": "In our tests on 11 semiconductors with no atom heavier than tellurium, r²SCAN's split-off energies were typically 5% under the measured ones (in Carrier and Wei, arXiv:cond-mat/0403409), while its gaps are usually too narrow, and its spin splittings have had only one test against measurement (Sakano et al., arXiv:1205.3005)."}, "notes": ["The bands, and so the gap, were made self-consistent with spin–orbit coupling, with no atom moved.", "Coordinates of k are in the reciprocal axes of the conventional cell.", "The remaining notes are on the crystal's structure and ground state.", "The gap in r²SCAN is typically 20 to 30% too narrow, by our tests."], "structure": {"cell": {"a": 9.938, "b": 10.598, "c": 11.959}, "sites": [["Ba", "4a", 0.0574, 0.0213, 0.3658], ["Ba", "4a", 0.0595, 0.5235, 0.6303], ["Ba", "4a", 0.1201, 0.7223, 0.8962], ["Sr", "4a", 0.1276, 0.2166, 0.111], ["Sr", "4a", 0.2178, 0.1261, 0.6464], ["Sr", "4a", 0.2178, 0.6256, 0.3552], ["Mo", "4a", 0.0496, 0.3481, 0.361], ["Mo", "4a", 0.0496, 0.8463, 0.6327], ["N", "4a", 0.0467, 0.9827, 0.0775], ["N", "4a", 0.0491, 0.4762, 0.9319], ["N", "4a", 0.068, 0.243, 0.7865], ["N", "4a", 0.0674, 0.7445, 0.2196], ["N", "4a", 0.1281, 0.2498, 0.4725], ["N", "4a", 0.1329, 0.7468, 0.525], ["N", "4a", 0.181, 0.4059, 0.262], ["N", "4a", 0.1801, 0.9081, 0.7312]], "relaxed_in": "r²SCAN", "starting_structure": "a guess, made by putting other elements into another crystal's structure, and relaxing or resizing it with learned potentials"}, "values": {"r²SCAN_gap_without_the_coupling_eV": 2.49, "r²SCAN_gap_with_the_coupling_eV": 2.48, "valence_top_at": "near k = (0, 0.08, 0)", "conduction_bottom_at": "near k = (0, 0, 0.33)", "valence_spin_splitting_meV": 4, "valence_spin_splitting_coefficient_α_eV_Å": "under 0.05", "conduction_spin_splitting_meV": 3}, "ground_state": {"method": "r²SCAN", "program": "dft", "energy_above_hull_meV_per_atom": 0, "magnetic_order": "none"}, "notes_on_the_results": {"notes": ["Without the coupling, neither edge is a threefold level that lies clear of the other bands, so no split-off energy is given.", "Spins at the valence edge: the band's two branches lie 3.6 meV apart. The edge lies 0.049 Å⁻¹ from Γ, where time reversal makes them meet, and under 1 meV higher than the band there. Near Γ they have no splitting that is linear in k, or one with a coefficient under 0.05 eV Å. The fit gives about 0.042, which is too small to be resolved here.", "Spins at the conduction edge: the band's two branches lie 2.5 meV apart. The edge lies 0.088 Å⁻¹ from the zone-boundary point k = (0, 0, 0.5), where time reversal makes them meet, and 17 meV lower than the band there. That is more than the splitting, so the edge has been moved by something else, and no linear coefficient describes it."]}, "run_times": {"this_property": ["r²SCAN+SOC single point with band energies (64 atoms, 8 k-points, with a search for the band edges over many further k-points): 15 min on 16 vCPUs (AMD EPYC)."]}}